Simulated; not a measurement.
{"formula": "CoPt9In2", "space_group": "P4/mmm", "property": "magnetic moments under pressure", "method": {"name": "r²SCAN, from cells of slightly less and more volume with the shape and atoms relaxed, at 0 K", "program": "dft", "known_error": "In our tests of r²SCAN on three strongly magnetic metals, the net moment's fall with pressure was within 12% of the measured one in two of them, but three times too small in YFe₂, and in 29 crystals whose d ln m/d ln V was 1 or more, another meta-GGA found no magnetic order in half, and typically differed by a factor of two in the rest."}, "notes": ["The values leave out spin–orbit coupling.", "The remaining notes are on the crystal's structure and ground state.", "r²SCAN puts the magnetic metals Cr, Fe and Co too low in energy beside many of their compounds, so one that has been made can seem unstable, most of all where that element is among its competing phases.", "r²SCAN can give a metal moments that are too large, or that the real one lacks, and can choose the wrong order."], "structure": {"cell": {"a": 3.964, "c": 11.932}, "sites": [["Co", "1a", 0, 0, 0], ["Pt", "1c", 0.5, 0.5, 0], ["Pt", "2e", 0, 0.5, 0.5], ["Pt", "2h", 0.5, 0.5, 0.329], ["Pt", "4i", 0, 0.5, 0.1564], ["In", "2g", 0, 0, 0.3293]], "relaxed_in": "r²SCAN", "starting_structure": "a calculated one from the Alexandria database"}, "values": {"log_moment_slope_with_log_volume": 0.57, "hydrostatic_bulk_modulus_GPa": 226}, "ground_state": {"method": "r²SCAN", "program": "dft", "energy_above_hull_meV_per_atom": 9, "magnetic_order": "ferromagnetic"}, "notes_on_the_results": {"notes": ["With 2% less and more volume (steps of 0.02 in ln V), and the shape and atoms relaxed, in the same magnetic order, the pressure changes by +4.77 and −4.27 GPa, which is a bulk modulus of 226 GPa. Each 1% of volume changes a by 0.33% and c by 0.35%.", "The integral of the spin density's size, which is 0.32 μB per atom, changes by −1.10% when squeezed and by +1.18% when stretched, so d ln m/d ln V is 0.57. The net moment changes by −0.030 and +0.031 μB per formula unit."]}, "run_times": {"this_property": ["r²SCAN relaxation in a fixed cell, 7 runs (12 atoms, 486 k-points, spin-polarised): from 14 s (1 step) to 61 s (3 steps) on 16 vCPUs, summing to 4.8 min."]}}